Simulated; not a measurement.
{"formula": "Mg16Al12Sb", "space_group": "Cm", "property": "orbital make-up of the electronic states", "method": {"name": "r²SCAN, with Löwdin's projections of the states", "program": "our DFT code", "known_error": "In our tests on 61 crystals, our DFT code and VASP agreed within 0.05 eV on a centre and 1 point on a share nine times in ten, but another choice of orbitals often changes a share by 10 to 60% of itself, and typically moves a centre by 0.1 eV, or by 0.3 for an early metal's d and 0.7 for a metal's p."}, "notes": ["Our DFT code projects the states on free atoms' orbitals, made orthogonal by Löwdin's method, and our own script averages over energy, so counts and shares are approximate.", "A shell's centre is the mean energy of the middle 80% of its filled states, over all its element's atoms, and its marks are the means around their 10% and 90% points. Its count includes its share of the bonds, so a formally empty shell has one too.", "Energies are from the Fermi level, and states are counted down to −17 eV. A shell may have gaps between its marks, so its centre is a mean and needn't be a level. Weight in a distant band can pull a mark far out, and the centre too.", "Densities of states are of both spins, and are converged to about 5%, except beside narrow peaks and in dips. Those at the Fermi level are averaged over about 0.1 eV, so beside a steep edge they take in its tail.", "These states are calculated without spin–orbit coupling, which would split Sb 5p."], "caution": "Some of these results are doubtful; see the notes after them.", "structure": {"cell": {"a": 10.5, "b": 14.596, "c": 9.083, "beta": 123.76}, "sites": [["Mg", "2a", 0, 0, 0], ["Mg", "2a", 0, 0, 0.3401], ["Mg", "2a", 0.3111, 0, 0.0502], ["Mg", "2a", 0.3415, 0, 0.6692], ["Mg", "4b", 0.0168, 0.308, 0.6602], ["Mg", "4b", 0.0376, 0.3623, 0.3409], ["Mg", "4b", 0.1997, 0.2018, 0.0227], ["Mg", "4b", 0.3297, 0.3219, 0.3527], ["Mg", "4b", 0.35, 0.3392, 0.7418], ["Mg", "4b", 0.4434, 0.1544, 0.942], ["Al", "2a", 0.6338, 0, 0.1709], ["Al", "2a", 0.8283, 0, 0.5192], ["Al", "4b", 0.0962, 0.094, 0.7084], ["Al", "4b", 0.1828, 0.1868, 0.5234], ["Al", "4b", 0.2318, 0.4047, 0.996], ["Al", "4b", 0.265, 0.0925, 0.3289], ["Al", "4b", 0.4957, 0.3148, 0.1541], ["Sb", "2a", 0.6426, 0, 0.6605]], "relaxed_in": "r²SCAN", "starting_structure": "a calculated one from the Alexandria database"}, "values": {"filled_shells": {"Al 3p": {"electrons_per_atom": 3.0, "centre_eV": -3.29, "lower_mark_eV": -6.7, "upper_mark_eV": -0.8}, "Sb 5s": {"electrons_per_atom": 1.8, "centre_eV": -9.57, "lower_mark_eV": -11.0, "upper_mark_eV": -2.7}, "Sb 5p": {"electrons_per_atom": 4.0, "centre_eV": -3.79, "lower_mark_eV": -6.6, "upper_mark_eV": -1.1}}, "states_at_the_fermi_level_per_eV_per_atom": 0.35, "mean_states_per_eV_per_atom_in_ranges_from_the_fermi_level": {"−1.5 to 0 eV": 0.34, "−0.3 to 0 eV": 0.35, "0 to 0.3 eV": 0.38, "0 to 1.5 eV": 0.42}, "shares_at_the_fermi_level_percent": {"Al 3p": 39, "Sb 5p": 4, "Sb 5s": 1, "the rest": 57}, "states_at_the_fermi_level_per_eV_per_atom_of_its_element": {"Al 3p": 0.33, "Sb 5s": 0.071, "Sb 5p": 0.39}}, "ground_state": {"method": "r²SCAN", "program": "our DFT code", "energy_above_hull_meV_per_atom": 50, "magnetic_order": "none"}, "notes_on_the_results": {"notes": ["Within 1.5 eV of the Fermi level the density of states, per eV and atom and averaged over about 0.1 eV, is highest (0.44) at the upper end of that range. Within 1.5 eV of the Fermi level it is lowest (0.30) at −0.65 eV.", "The rest of the states lies in shells that aren't named, such as most elements' outer s, or in no orbital, as between the atoms. At the Fermi level it is so large that the named shells are a poor description. Most metals' empty p shells aren't projected on, so their neighbours' counts and shares take in part of that weight."]}, "run_times": {"this_property": ["Our DFT code, r²SCAN single point with density of states (29 atoms, 5×5×5 k-mesh, 9×9×9 k-mesh for the density of states): 3.9 min on 16 vCPUs (AMD EPYC)."]}}